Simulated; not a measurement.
{"property": "binding energies and charge levels of a defect pair", "host": "silicon", "formula": "Si", "space_group": "Fd-3m", "defect": "Al on a site of Si next to Bi on a site of Si", "symbol": "Al_Si–Bi_Si", "method": "The defects' values and the gaps are calculated by DFT, and not measured. The main ones are the hybrid HSE06's, with r²SCAN's beside them where those were obtained. The program is the DFT code, a plane-wave PAW code, at 420 eV, with one mean-value k-point in each supercell. In every functional the cell is held at r²SCAN's lattice, and the host's sites and the distances between them are r²SCAN's. At each charge r²SCAN relaxed many starts in the small cell (sites, bonds made or broken, spins and random moves), and the best of those in the main cell. HSE06 then relaxed the best few at the charges that might be stable, with further starts where a carrier might settle on one atom. In the main cell the lowest states' energies add r²SCAN's change from that k-point to a 2×2×2 mesh. Charged cells have Kumagai and Oba's correction (Phys. Rev. B 89, 195205), by our own code, with the static permittivity. Band edges are the perfect crystal's in the same functional, a hybrid's from a coarse mesh plus r²SCAN's change to a fine one, and they aren't shifted to the measured gap. As a check of the size, r²SCAN's lowest structures were relaxed again in the large cell. There is no spin–orbit coupling, dispersion term or vibrational energy. Each run's spin is collinear and fixed. Open shells with no net spin were tried only on dangling bonds in a covalent crystal, or where some moments had turned over by themselves. Holes on separate anions were mostly tried only with parallel spins, so their net spin is undecided.", "known_error": "Against 60 measured levels of pairs, most of them in Si and none a deep one in an oxide, this method's HSE06 missed by 0.09 eV on average and by at most 0.42, so close levels or spins may be in the wrong order, and 14 of the 60 came out metastable or at or beyond a band's edge. Against 18 measured binding energies HSE06 missed by 0.21 eV on average and by at most 0.74, nearly always binding too strongly. Other functionals' values weren't checked against measurements. Levels in wide-gap oxides and nitrides are probably less sure, since they move with the share of exact exchange. The large cell moved about 95% of r²SCAN's levels and bindings by 0.09 eV or less, though it tends to move a layered host's further. Searching 61 defects again, with three times the random moves, found a lower state in HSE06 for 5 of them, by 0.2 to 0.5 eV, and at 7 of 183 stable charges.", "definitions": "The two parts are nearest neighbours of their kinds of site, and an interstitial lies beside its partner or on an atom beside it. A binding energy is the separate parts' energy less the pair's, so it's positive where they attract. At a fixed charge the parts share it in the cheapest way that their counted states allow, which may leave a hole (h⁺) or an electron (e⁻) to the crystal. At a given Fermi level each has its own stable charge, and electrons come and go at that level. A neutral defect is the lowest of its neutral state and its charged ones with their carriers given to the crystal, at the band's edge or self-trapped. Each charge has the lowest sites, shape and spin that were found for it, so a level may join states on unlike sites. Levels are thermodynamic. Stable charges, structures and unlabelled values are HSE06's. A level at or just beyond an edge is of a localised state, and may lie inside the real gap, above all where HSE06's is too narrow. Another functional's values are for the same charges, from its own valence band, and may lie outside its own gap. They're left out where no such state was obtained in it, or its lowest isn't counted. A state isn't counted if a carrier has over 30% of its weight spread on the far half of the atoms, so shallow, hydrogen-like levels are missing, and such a donor or acceptor shows as charged across the gap. Nor is one in which the host breaks down at an extreme charge, by joining its anions with more holes than the parts bring or by further atoms leaving their sites, though most that have a milder charge's shape do count, as do most pairs with v_O at +2. Such states weren't searched in full. A state's energy is its cell's less the perfect cell's, with its electrons exchanged at the valence band's top and no reservoir for its atoms. Its nearest atoms are in Å from its middle. An atom's moment is the spin in its share of the cell, which can be a neighbour's dangling bond's. A small v is a vacancy.", "notes_with_values_in_HSE06_unless_they_name_another_method": [], "band_gap_eV": {"HSE06": 1.14, "r2SCAN": 0.77}, "binding_energies": {"at_fixed_charge": [{"reaction": "Al_Si(-1) + Bi_Si(+1) → Al_Si–Bi_Si(0)", "binding_eV": {"HSE06": 0.66, "r2SCAN": 0.64, "r2SCAN_in_the_large_cell": 0.64}}], "by_fermi_level_in_HSE06": [{"fermi_level": "the valence band's top", "reaction": "Al_Si(-1) + Bi_Si(+1) → Al_Si–Bi_Si(0)", "binding_eV": {"HSE06": 0.66}}, {"fermi_level": "mid-gap", "reaction": "Al_Si(-1) + Bi_Si(+1) → Al_Si–Bi_Si(0)", "binding_eV": {"HSE06": 0.66}}, {"fermi_level": "the conduction band's bottom", "reaction": "Al_Si(-1) + Bi_Si(0) → Al_Si–Bi_Si(0) + e⁻", "binding_eV": {"HSE06": 0.62}}], "between_neutral_defects_in_HSE06": {"binding_eV": {"HSE06": 1.76}, "with_their_carriers_in_the_crystal": ["Al_Si(-1)"]}, "further_apart_in_r2SCAN": {"charge": 0, "about": "Some pairings beyond nearest neighbours, on the nearest pair's kinds of site, each relaxed once at its spin, with no search. A negative energy means that it's bound more strongly.", "pairings": [{"sites_apart_Å": 3.85, "energy_above_the_nearest_pair_eV": {"r2SCAN": 0.34}}, {"sites_apart_Å": 4.52, "energy_above_the_nearest_pair_eV": {"r2SCAN": 0.34}}, {"sites_apart_Å": 5.45, "energy_above_the_nearest_pair_eV": {"r2SCAN": 0.41}}]}}, "stable_charges_in_HSE06": [0], "charge_transition_levels": [], "parts_alone": {"Al_Si": {"stable_charges_in_HSE06": [-1], "charge_transition_levels": []}, "Bi_Si": {"stable_charges_in_HSE06": [1, 0], "charge_transition_levels": [{"transition": "(+1/0)", "above_valence_band_eV": {"HSE06": 1.1}, "below_conduction_band_in_HSE06_eV": 0.04}]}}, "states": [{"method": "HSE06, with r²SCAN's change to the finer mesh in its energy", "charge": 0, "stable_for_fermi_levels_eV": [0.0, 1.14], "net_spin_μB": 0, "structure": "One Bi lies on a 4-fold site of Si, with 3 Si at 2.61 Å and 1 Al at 2.67 Å. One Al lies 0.37 Å from a 4-fold site of Si, with 3 Si at 2.39 Å and 1 Bi at 2.67 Å. Those two atoms are 2.67 Å apart.", "energy_eV": {"HSE06": -11664.06}, "of_which_Kumagai_Oba_correction_eV": 0, "nearest_atoms": ["Bi 0.77 0.77 -0.77", "Al -0.77 -0.77 0.77", "Si -2.00 -2.00 -0.87", "Si -2.00 0.87 2.00", "Si 0.87 -2.00 2.00", "Si -0.68 2.30 -2.30", "Si 2.30 -0.68 -2.30", "Si 2.30 2.30 0.68"]}], "search": {"charges_tried": [-2, -1, 0, 1, 2], "r2SCAN_relaxations_in_the_small_cell": 250, "r2SCAN_relaxations_in_the_main_cell": 5, "HSE06_relaxations": 1}, "host_crystal": {"lattice": "relaxed in r²SCAN", "primitive_cell_Å": ["0.0000 2.7221 -2.7221", "-2.7221 -2.7221 0.0000", "0.0000 2.7221 2.7221"], "atoms_Å": ["Si -2.0415 0.6805 -2.0416", "Si -0.6805 2.0416 2.0416"], "static_permittivity_in_r2SCAN_xx_yy_zz": [11.7, 11.7, 11.7], "supercells": {"small": {"atoms": 64, "nearest_image_Å": 10.9}, "main": {"atoms": 216, "nearest_image_Å": 16.3, "matrix": [[-3, -6, -3], [-3, 0, 3], [-3, 0, -3]], "k_point": [0.23, -0.23, -0.25]}, "large": {"atoms": 512, "nearest_image_Å": 21.8}}}, "run_times": ["search of many r²SCAN relaxations, four at a time, in the small cell, 9 runs (64 atoms): 233 to 957 s each on 16 vCPUs (AMD EPYC).", "r²SCAN relaxation, in the main cell, 9 runs: 70 to 230 s each on 8 vCPUs (AMD EPYC).", "HSE06 band edges, in the primitive cell (2 atoms): 7 s on 32 vCPUs (AMD EPYC).", "r²SCAN band edges, in the primitive cell, 2 runs (2 atoms): 6 to 14 s each on 32 vCPUs (AMD EPYC).", "HSE06 relaxation, in the main cell, 2 runs: 7 to 9 s each on one H100.", "r²SCAN single point, in the main cell on 2×2×2 k-points, 6 runs: 87 to 133 s each on 16 vCPUs (AMD EPYC, Intel Xeon).", "r²SCAN single point, in the main cell: 56 s on 8 vCPUs (AMD EPYC).", "r²SCAN relaxation, in the large cell: 113 s on 32 vCPUs (AMD EPYC).", "r²SCAN relaxation, in the large cell: 9 s on one H100."]}